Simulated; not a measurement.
{"formula": "BaCoP", "space_group": "Cmce", "property": "relaxed structure and formation energy", "method": {"name": "r²SCAN", "program": "our DFT code", "known_error": "On magnetic metals in our tests, it missed measured formation enthalpies by 0.08 eV per atom and volumes by 2% on average. Its competing phases and elements may have used any of our builds. Put on one zero, their energies agreed within 0.13 meV per atom in nine of ten, but about one magnetic run in fifty ended in another state."}, "notes": ["A learned potential took the relaxation's first steps, and DFT finished it. No distortion of lower symmetry was looked for, except any that an order of spins or orbitals brings, so the crystal may be unstable against one.", "The hull is built from a list of measured and predicted phases of these elements, in the same method. Most of those were relaxed by a learned potential and then loosely by DFT, which in a few left the potential's cell as it was.", "In our tests the cohesive energies of 22 transition metals missed by 0.4 eV per atom on average, and a compound carries its elements' errors in proportion.", "The states at the Fermi level are averaged over about 0.1 eV.", "The formation energy is relative to bcc Ba, ferromagnetic fcc Co (lower in r²SCAN than its usual form) and black P (measured enthalpies usually start from red P or else from white P, which lies higher).", "r²SCAN puts the magnetic metals Cr, Fe and Co too low in energy beside many of their compounds, so one that has been made can seem unstable, most of all where that element is among its competing phases. In our tests, the formation energies of CoSb, Co₂P, Zr₂Co, HfCo₂, FeGe, FeSi and Cr₃Si lay about 0.1 to 0.2 eV per atom above measured ones, but those of Pt's alloys with Cr or Fe (CrPt₃, FePt, FePt₃ and Fe₃Pt) lay about as far below.", "r²SCAN can give a metal moments that are too large, or that the real one lacks, and can choose the wrong order."], "caution": "Some of these results are doubtful; see the notes after them.", "values": {"formation_energy_eV_per_atom": -0.842, "energy_above_hull_meV_per_atom": 34, "cohesive_energy_eV_per_atom": 4.23, "band_gap_eV": 0.0, "states_at_fermi_level_per_eV_per_atom": 0.34, "unenhanced_sommerfeld_coefficient_mJ_per_K2_per_mol_of_atoms": 0.8, "density_g_per_cm3": 5.59, "volume_Å3_per_atom": 22.49, "magnetic_order": "antiferromagnetic", "kind_of_order_is_decided_in_this_method": true, "net_moment_μB_per_formula_unit": 0.0, "dimensions_of_bonding": 3, "is_polar": false, "nearest_neighbours_Å": {"Co–P": 2.17, "Ba–P": 3.29}, "neighbours": {"Ba": "6 P (4 at 3.29 and 2 at 3.61 Å) and 6 Co (2 at 3.36, 2 at 3.46 and 2 at 3.48 Å)", "Co": "3 P (1 at 2.17 and 2 at 2.19 Å) and 1 Co at 2.48 Å [CoP₃, flat, with angles of 111, 124 and 125°]", "P": "3 Co (1 at 2.17 and 2 at 2.19 Å) and 6 Ba (4 at 3.29 and 2 at 3.61 Å)"}, "shortest_distances_of_other_pairs_Å": {"Ba–Ba": 3.68}, "lowest_mixture_of_other_formulas": [{"formula": "Ba3P2", "space_group": "I-42d", "share_of_atoms": 0.417, "formation_energy_eV_per_atom": -1.243, "structure_is_from": "the Materials Project"}, {"formula": "BaCo2P2", "space_group": "I4/mmm", "share_of_atoms": 0.417, "formation_energy_eV_per_atom": -0.859, "structure_is_by_analogy": true}, {"formula": "Co", "share_of_atoms": 0.167}], "energy_above_that_mixture_meV_per_atom": 34}, "structure": {"cell": {"a": 9.925, "b": 7.383, "c": 7.366}, "sites": [["Ba", "8d", 0.1852, 0, 0], ["Co", "8f", 0, 0.1184, 0.3806], ["P", "8f", 0, 0.1733, 0.6727]], "relaxed_in": "r²SCAN", "before_relaxation": {"source": "a calculated one from the Open Quantum Materials Database", "space_group": "Cmce", "cell": {"a": 10.034, "b": 7.36, "c": 7.35}, "sites": [["Ba", "8d", 0.1844, 0, 0], ["Co", "8f", 0, 0.1195, 0.3803], ["P", "8f", 0, 0.1727, 0.6728]]}}, "repeats": [{"of": "relaxation and ground state", "report": ["VASP relaxed BaCoP again in r²SCAN, from our DFT code's structure but with its own starting spins, with VASP's own PAW files and energies of the elements. Our DFT code's values are in brackets.", "It has space group Cmce, with a = 9.924 Å (9.925 Å), b = 7.383 Å (7.383 Å), c = 7.366 Å (7.366 Å), and no atom shifted by more than 0.002 Å within the cell.", "Formation energy: −0.839 eV per atom (−0.842).", "Volume: 22.49 Å³ per atom (22.49).", "Gap: 0.00 eV (0.00).", "Net moment: 0.00 μB per formula unit (0.00).", "Largest site moment: 0.91 μB (0.90).", "Magnetism: antiferromagnetic, with no net moment. Spins are parallel out to 2.48 Å, and opposed in half of the Co–Co pairs at 4.16 Å and in half at 5.32 Å. The spins form alternating (111) layers, 1.1 to 2.4 Å apart. The moments within atomic spheres, whose radii are about 0.4 of each atom's shortest bond and so grow with it, are Co ±0.90 μB.", "This is the lowest state found from 12 collinear starts. On the structure relaxed from parallel spins, rougher runs with fewer k-points give the states these energies in meV per Co, by the share of Co–Co pairs that are opposed: this order (none at 2.47 Å, half at 4.13 Å and half at 5.35 Å), −38; all at 2.47 Å, half at 4.13 Å and half at 5.35 Å, −22; all at 2.47 Å, half at 4.13 Å and none at 5.35 Å, −22; all at 2.47 Å, half at 4.13 Å and all at 5.35 Å, −21; parallel (0.4 μB on Co), 0. With each relaxed and with the full k-points, this state lies 44 meV per Co below parallel spins. The list leaves out further states, from −14.7 up.", "This order strains the crystal by up to 0.2% and shifts atoms by up to 0.01 Å, which is averaged out in the structure above."], "run_times": {"this_calculation": ["The learned potential PET-OMat, finite-difference Hessian to precondition DFT's relaxation, 5 runs: from 10 s (12 atoms) to 18 s (24 atoms) on 4 vCPUs (AMD EPYC), summing to 67 s."]}}], "notes_on_the_results": {"notes": ["Through its 6 P, Ba shares a face with 1 Ba, edges with 5 Ba and 6 Co, and corners with 16 Ba (Ba–P–Ba 105 to 152°) and 6 Co. Through its 3 P, Co shares edges with 6 Ba and 1 Co, and corners with 6 Ba and 4 Co (Co–P–Co 145 to 146°).", "Learned potentials relaxed some other structures of this formula and put them higher, and DFT didn't calculate them. The nearest is in space group P2_13, and is estimated to lie about 135 meV per atom higher.", "The relaxed crystal is itself among the listed phases, one from OQMD.", "In its magnetic order, a distortion strains the crystal by up to 0.3% and shifts atoms by up to 0.01 Å, which is averaged out in the structure that is given."]}, "run_times": {"relaxation_and_ground_state": ["The learned potential PET-OMat, first guess at the structure, which DFT may not use (12 atoms): 24 s on 4 vCPUs (AMD EPYC).", "Our DFT code, r²SCAN single point, 2 runs (12 atoms): 15 s (192 k-points, light settings) and 17 s (36 k-points, spin-polarised) on 4 vCPUs (AMD EPYC).", "Our DFT code, r²SCAN single point, 17 runs (spin-polarised): from 12 s (12 atoms, 192 k-points, light settings) to 58 s (24 atoms, 192 k-points) on 16 vCPUs (AMD EPYC), summing to 7.6 min.", "Our DFT code, r²SCAN relaxation, 4 runs (spin-polarised, 5 steps): from 24 s (12 atoms, 144 k-points) to 46 s (24 atoms, 81 k-points) on 16 vCPUs (AMD EPYC), summing to 2.2 min.", "Our DFT code, r²SCAN single point with band energies (24 atoms, 192 k-points, bands at 280 k-points, spin-polarised): 5.6 min on 16 vCPUs (AMD EPYC).", "Together these used 4.2 vCPU-hours."]}}